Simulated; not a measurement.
{"formula": "TiNbS4", "space_group": "C2/m", "property": "one free layer's structure and bands, and the energy to peel it off the crystal", "method": {"name": "r²SCAN+rVV10", "program": "dft", "known_error": "In our tests its exfoliation energies lay within the wide scatter of measurements for three crystals and 35% under the one measurement for a fourth, and of gapless layers only graphene has been compared, whose work function it put 0.3 eV too low."}, "notes": ["The layer's values leave out spin–orbit coupling.", "The shortest contact between the crystal's layers is S–S.", "The layer was relaxed with about 14 Å of vacuum between its images, keeping its symmetry, and wasn't tested for distortions or unstable vibrations. Its cell is converged to about 0.3% by its stress, with any steps made between relaxations in fixed cells.", "The space group and the ground state are the bulk crystal's, as are the sizes of the errors in the later notes, though their warnings about the method hold for the layer too."], "structure": {"free_layer": {"layer_group_in_its_standard_setting": "p2/m11", "cell": {"a": 3.382, "b": 5.877, "gamma": 90.0}, "columns": ["element", "x", "y", "height_Å"], "atoms": [["Ti", 0.0, 0.0, 0.0], ["Nb", 0.5, 0.5, 0.0], ["S", 0.0, 0.3281, -1.49], ["S", 0.5, 0.8371, -1.455], ["S", 0.5, 0.1629, 1.455], ["S", 0.0, 0.6719, 1.49]], "relaxed_in": "r²SCAN+rVV10"}, "bulk_crystal": {"cell": {"a": 13.057, "b": 3.382, "c": 5.877, "beta": 116.57}, "sites": [["Ti", "2a", 0, 0, 0], ["Nb", "2d", 0, 0.5, 0.5], ["S", "4i", 0.1274, 0, 0.7987], ["S", "4i", 0.3753, 0, 0.7129]], "relaxed_in": "r²SCAN+rVV10", "starting_structure": "a calculated one from the Materials Project"}}, "values": {"exfoliation_energy_meV_per_Å2": 22.8, "exfoliation_energy_meV_per_atom": 76, "layer_band_gap_eV": 0.0, "layer_states_at_fermi_level_per_eV_per_atom": 0.37, "layer_work_function_eV": 5.6, "layer_magnetic_order": "none", "layer_thickness_between_outermost_nuclei_Å": 2.98, "layer_strain_when_freed_percent": 0.0, "layer_spacing_in_the_crystal_Å": 5.84, "shortest_contact_between_layers_Å": 3.45}, "ground_state": {"method": "r²SCAN+rVV10", "program": "dft", "energy_above_hull_meV_per_atom": 24, "magnetic_order": "none"}, "run_times": {"this_property": ["r²SCAN+rVV10 single point, 11 runs (6 atoms): from 11 s (160 k-points, spin-polarised, cell with vacuum) to 24 s (1,920 k-points) on 16 vCPUs (AMD EPYC), summing to 3.5 min.", "r²SCAN+rVV10 single point, 2 runs (6 atoms, 160 k-points, cell with vacuum): 17 to 18 s each on 4 vCPUs (AMD EPYC).", "r²SCAN+rVV10 relaxation in a fixed cell, 3 runs (6 atoms, 160 k-points, cell with vacuum, 4 steps): 9 to 10 s each on 16 vCPUs (AMD EPYC), summing to 29 s.", "r²SCAN+rVV10 single point with band energies (6 atoms, 160 k-points, bands at 211 k-points, cell with vacuum): 12 s on 16 vCPUs (AMD EPYC).", "Together these used 69 vCPU-minutes."]}}